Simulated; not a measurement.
{"formula": "ZrPd3", "space_group": "P6_3/mmc", "property": "relaxed structure and ground state", "method": {"name": "optB88-vdW", "program": "VASP 6.6.1", "in_general": "The crystal is relaxed with density functional theory in VASP, a plane-wave PAW code, using optB88-vdW, a nonlocal van der Waals functional, with spin. DFT starts from a learned potential's guess (PET-MAD or PET-OMat) where that lies near the starting structure, and from the starting structure too where the guess goes far. A few collinear magnetic orders are tried wherever a moment survives, and the relaxation keeps the starting symmetry unless such an order lowers it. All this is at 0 K, for perfectly ordered crystals, without zero-point energy, spin–orbit coupling or a Hubbard U. VASP gives the energies, forces and stresses, and our own optimiser moves the atoms and the cell, with the stress corrected for the finite cutoff."}, "values": {"volume_Å3_per_atom": 16.28, "density_g_per_cm3": 10.46, "formation_energy_eV_per_atom": -0.85, "band_gap_eV": 0.0, "magnetic_order": "none"}, "structure": {"cell": {"a": 5.678, "c": 9.332}, "sites": [["Zr", "2a", 0, 0, 0], ["Zr", "2c", "1/3", "2/3", 0.25], ["Pd", "6g", 0.5, 0, 0], ["Pd", "6h", 0.8309, 0.6618, 0.25]], "relaxed_in": "optB88-vdW", "starting_structure": "a measured one from the Crystallography Open Database", "before_relaxation": {"space_group": "P6_3/mmc", "cell": {"a": 5.612, "c": 9.235}, "sites": [["Zr", "2a", 0, 0, 0], ["Zr", "2c", "1/3", "2/3", 0.25], ["Pd", "6g", 0.5, 0, 0], ["Pd", "6h", 0.833, 0.666, 0.25]]}}, "measured": ["Measured at an unlisted temperature: a = 5.612 Å and c = 9.235 Å (Transactions of the Metallurgical Society of AIME 215, 976, 1959; COD 1523504). The relaxed volume is 3.4% larger. In the measured cell, the relaxed fractional coordinates put every atom within 0.02 Å of its measured place."], "notes_on_the_results": {"notes": ["Relaxed ZrPd₃: space group P6_3/mmc, 16 atoms in the primitive cell, 16.28 Å³ per atom, 10.46 g/cm³", "Neighbours: Zr1 has 12 Pd (6 at 2.84 and 6 at 2.87 Å) [cuboctahedron]. Zr2 has 12 Pd (6 at 2.84 and 6 at 2.85 Å) [anticuboctahedron]. Pd1 has 8 Pd at 2.84 Å and 4 Zr (2 at 2.84 and 2 at 2.85 Å) [cuboctahedron]. Pd2 has 8 Pd (2 at 2.80, 4 at 2.84 and 2 at 2.88 Å) and 4 Zr (2 at 2.84 and 2 at 2.87 Å) [anticuboctahedron].", "Formation energy: −0.850 eV per atom, from hcp Zr (space group P6_3/mmc) and fcc Pd (space group Fm-3m, ferromagnetic in optB88-vdW, unlike the real metal).", "Magnetism: no moments. No lower state came from starting with parallel spins.", "Band gap (optB88-vdW): none, so it is a metal. Its electrons could fill whole bands, but these overlap the next by at least 1.04 eV. The density of states at the Fermi level, averaged over about 0.1 eV, is 0.22 per eV per atom."]}, "run_times": {"this_calculation": ["VASP, optB88-vdW single point, 4 runs (16 atoms): from 68 s (144 k-points, light settings) to 4.3 min (32 k-points, spin-polarised, light settings) on 32 vCPUs, summing to 11 min.", "The learned potential PET-OMat, finite-difference Hessian to precondition DFT's relaxation (16 atoms): 12 s on 4 vCPUs (AMD EPYC).", "VASP, optB88-vdW relaxation (16 atoms, 108 k-points, 3 steps): 4.3 min on 32 vCPUs (AMD EPYC).", "VASP, optB88-vdW single point with band energies (16 atoms, 245 k-points, bands at 64 k-points): 4.3 min on 32 vCPUs (Intel Xeon).", "Together these used 10 vCPU-hours."]}}